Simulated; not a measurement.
{"formula": "Zr6Ni16Al7", "space_group": "Fm-3m", "property": "Bader charges", "method": {"name": "r²SCAN, with Bader's analysis of the density", "program": "our DFT code", "known_error": "In our tests on over 100 crystals, our DFT code's and VASP's mean charges of an element differed by 0.01 e in the median, and by about 0.3 e at most, in perchlorates, where our DFT code's match a calculation with all the electrons."}, "notes": ["Sites are numbered by element in the order of the structure's list, and are given only where an element's atoms differ by 0.05 e or more.", "A Bader charge is not an oxidation state: in a salt it's usually smaller, and in an alloy it also counts how the atoms share the space.", "Our own script averages the atoms' charges, and gives any maximum of the density on a bond between two like atoms of a non-metal or metalloid to those atoms.", "Electrons between the atoms, as in an electride, count as an atom's unless the density has a maximum there."], "structure": {"cell": {"a": 11.611}, "sites": [["Zr", "24e", 0.2918, 0, 0], ["Ni", "32f", 0.1209, 0.1209, 0.1209], ["Ni", "32f", 0.3303, 0.3303, 0.3303], ["Al", "4a", 0, 0, 0], ["Al", "24d", 0, 0.25, 0.25]], "relaxed_in": "r²SCAN", "starting_structure": "a calculated one from the Alexandria database"}, "values": {"mean_charges_e": {"Zr": 1.49, "Ni": -1.32, "Al": 1.74}, "charges_of_unlike_sites_e": {"Ni1": -1.07, "Ni2": -1.56, "Al1": 1.78, "Al2": 1.73}, "mean_basin_volumes_Å3": {"Zr": 14.8, "Ni": 16.2, "Al": 6.3}}, "ground_state": {"method": "r²SCAN", "program": "our DFT code", "energy_above_hull_meV_per_atom": 0, "magnetic_order": "none"}, "run_times": {"this_property": ["Our DFT code, r²SCAN single point with Bader charges (29 atoms, 6×6×6 k-mesh): 1.7 min on 4 vCPUs (Intel Xeon)."]}}